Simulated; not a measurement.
{"formula": "K2(SH)(SeH)", "space_group": "Pm", "property": "effective masses", "method": {"name": "r²SCAN without spin–orbit coupling or phonons, as the bare bands' conductivity masses, averaged over each edge's carriers at 300 K", "program": "The DFT code and BoltzTraP2 26.3.1", "known_error": "In our tests against HSE06 with spin–orbit coupling, r²SCAN's mean masses were 8% off for the electrons of 12 semiconductors and 13% off for the holes of nine, which were mostly too light."}, "notes": ["A carrier's mass is the harmonic mean over directions.", "The distance to the next band is the least at one k-point, among the states within 0.1 eV of the edge.", "The remaining notes are on the crystal's structure and ground state.", "The gap in r²SCAN is typically 20 to 30% too narrow, by our tests."], "structure": {"cell": {"a": 4.42, "b": 5.048, "c": 6.714, "beta": 101.01}, "sites": [["K", "1a", 0, 0, 0], ["K", "1b", 0.4809, 0.5, 0.5192], ["H", "1a", 0.6884, 0, 0.3579], ["H", "1b", 0.7553, 0.5, 0.1435], ["Se", "1a", 0.9839, 0, 0.5018], ["S", "1b", 0.4864, 0.5, 0.0099]], "relaxed_in": "r²SCAN", "starting_structure": "a calculated one from the Open Quantum Materials Database"}, "values": {"electron_mass_mₑ": 0.42, "electron_masses_by_direction_mₑ": {"at 19° from [10−1]": 0.37, "along b": 0.4, "at 5° from [101]": 0.51}, "electron_density_of_states_mass_mₑ": 0.41, "effective_density_of_conduction_states_at_300_K_per_cm3": 6.6e+18, "conduction_bottom_at": "Γ", "distance_to_the_next_conduction_band_eV": 0.51, "hole_mass_mₑ": 1.9, "hole_masses_by_direction_mₑ": {"at 23° from [10−1]": 1.8, "along b": 1.9, "along [101]": 2.0}, "hole_density_of_states_mass_mₑ": 2.7, "effective_density_of_valence_states_at_300_K_per_cm3": 1.1e+20, "valence_top_at": "Γ", "distance_to_the_next_valence_band_eV": 0.0}, "ground_state": {"method": "r²SCAN", "program": "dft", "energy_above_hull_meV_per_atom": 3, "magnetic_order": "none"}, "notes_on_the_results": {"notes": ["Two bands meet at the valence top, to within 5 meV."]}, "run_times": {"this_property": ["r²SCAN single point with band energies, 2 runs (6 atoms, 60 k-points): 8 s (bands at 195 k-points) and 10 s (bands at 104 k-points) on 4 vCPUs (AMD EPYC).", "r²SCAN single point with band energies, 3 runs (6 atoms, 60 k-points): from 5 s (bands at 320 k-points) to 8 s (bands at 268 k-points) on 16 vCPUs, summing to 18 s.", "BoltzTraP2, band interpolation and Boltzmann transport (6 atoms, 4 bands, 547 irreducible k-points): 7 s on 4 vCPUs (Intel Xeon).", "Together these used 6.5 vCPU-minutes."]}}